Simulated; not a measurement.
{"formula": "CaZrO3", "space_group": "Pnma", "property": "the elastic constants, and the bulk, shear and Young's moduli, in a hybrid", "method": {"name": "small strains in a hybrid, starting from the crystal as relaxed in B3LYP", "program": "dft", "run_in": "B3LYP", "as_run": ["The DFT code strained the relaxed crystal in B3LYP. Its stresses are corrected for a coarse k-mesh by runs of r²SCAN."], "in_general": "The crystal is strained slightly along each independent direction, in the hybrid that relaxed it and its own magnetic order. Each cell's atoms are relaxed on a coarse k-mesh, and r²SCAN's change of stress on a fine one corrects for that, except in a magnetic or correlated insulator, or where a strain nearly closes r²SCAN's gap. The moduli are Hill's means at 0 K. The DFT code relaxes the crystal and each strained cell's atoms, and gives the stresses. Our own scripts combine them and fit the constants."}, "notes": ["The DFT code strained the relaxed crystal in B3LYP. Its stresses are corrected for a coarse k-mesh by runs of r²SCAN."], "structure": {"cell": {"a": 5.799, "b": 8.068, "c": 5.619}, "sites": [["Ca", "4c", 0.0491, 0.25, 0.4873], ["Zr", "4a", 0, 0, 0], ["O", "4c", 0.4589, 0.25, 0.6061], ["O", "8d", 0.201, 0.5563, 0.6987]], "relaxed_in": "B3LYP", "starting_structure": "a measured one from the Crystallography Open Database"}, "values": {"bulk_modulus_in_GPa": 158, "shear_modulus_in_GPa": 93, "Young's_modulus_in_GPa": 233}, "notes_on_the_results": {"notes": ["Elastic constants in GPa (atoms relaxed under strains of about 1%, x along a and y in the plane of a and b): C₁₁ = 301, C₁₂ = 87.5, C₁₃ = 109, C₂₂ = 286, C₂₃ = 86.2, C₃₃ = 270, C₄₄ = 84.8, C₅₅ = 96.3, C₆₆ = 93.8.", "A polycrystal, by Hill's mean: bulk modulus 158 GPa, shear modulus 93.0 GPa, Young's modulus 233 GPa, Poisson's ratio 0.25.", "Held at B3LYP's lattice and not its own, and with its atoms relaxed, r²SCAN gives a bulk modulus of 151 GPa and a shear modulus of 91.2 GPa."]}, "run_times": {"this_calculation": ["r²SCAN relaxation in a fixed cell for the elastic constants, 7 runs (20 atoms, 72 k-points): from 11 s to 49 s (both of those: 4 steps) on 16 vCPUs, summing to 2.4 min.", "B3LYP relaxation in a fixed cell for the elastic constants, 6 runs (20 atoms, 18 k-points): from 17 s to 86 s (both of those: 3 steps) on 16 vCPUs, summing to 3.3 min.", "r²SCAN single point for the elastic constants, 12 runs (20 atoms): from 5 s (18 k-points) to 10 s (72 k-points) on 4 vCPUs (AMD EPYC), summing to 87 s.", "Together these used 97 vCPU-minutes."]}}